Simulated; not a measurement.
{"series": "Interstitials at the perfect screw dislocation (glide set) in GaP", "what_changes": "the defect", "about": "These values are gathered from the members' own records, and the series may have further members that aren't given here. A pair of members is compared in the methods that have both. The methods disagree on it if two put it in opposite orders, each by more than any stated margin, and it's otherwise too close to tell if one is within that margin. Signs are counted likewise. A percentage is null where the mean size is within the margin. Agreement between methods doesn't show that they're right.", "quantities": [{"quantity": "the binding energy at the best place found, with the Fermi level at mid-gap unless a note says otherwise, in eV (positive for attraction)", "methods_and_checks": ["Plane-wave PAW DFT, on periodic arrays of dislocations 1 to 4 nm apart. r²SCAN relaxed the structures, and the other methods are single points. This kind of calculation missed its small check against measurements. In Si, r²SCAN binds neutral O 44% and neutral B 90% more strongly than measured, and neutral Au 53% more weakly, though measurements average over sites. A weaker check of sites, mostly against images of nitride alloys, passed with 9 of 10: in eight cases in GaN, AlN and diamond (four from one experiment) r²SCAN puts the solute on the observed side of the core, as its size alone would, and in GaN it picks the dislocation that gathers more Al, but not the one that gathers more Mg. Binding energies in other hosts, and the charge levels, are unchecked."], "members": [{"member": "H", "note": "Its charge is +1 at the core and +1 in the perfect crystal.", "r²SCAN": 1.46, "HSE06": 1.48, "dielectric-dependent r²SCAN hybrid": 1.51}, {"member": "Li", "note": "Its charge is −1 at the core and +1 in the perfect crystal.", "r²SCAN": 0.85, "HSE06": 0.59, "dielectric-dependent r²SCAN hybrid": 0.8}, {"member": "Be", "note": "Its charge is 0 at the core and +2 in the perfect crystal.", "r²SCAN": 2.56, "HSE06": 2.35, "dielectric-dependent r²SCAN hybrid": 2.59}, {"member": "O", "r²SCAN": 1.94, "HSE06": 1.91, "dielectric-dependent r²SCAN hybrid": 1.98}, {"member": "F", "note": "Its charge is +1 at the core and −1 in the perfect crystal.", "r²SCAN": 1.8, "HSE06": 2.06, "dielectric-dependent r²SCAN hybrid": 1.96}, {"member": "Ni", "r²SCAN": 1.19, "HSE06": 1.22, "dielectric-dependent r²SCAN hybrid": 1.26}, {"member": "Cu", "note": "Its charge is −1 at the core and +1 in the perfect crystal.", "r²SCAN": 1.22, "HSE06": 0.96, "dielectric-dependent r²SCAN hybrid": 1.17}, {"member": "Zn", "note": "Its charge is 0 at the core and +2 in the perfect crystal.", "r²SCAN": 2.83, "HSE06": 2.63, "dielectric-dependent r²SCAN hybrid": 2.87}], "agreement": {"margin": 0.03, "all methods": {"on_each_member's_sign": {"agree": 8, "disagree": 0}, "on_each_pair's_order": {"agree": 26, "disagree": 1, "too_close_to_tell": 1}}, "HSE06 against r²SCAN": {"on_each_member's_sign": {"agree": 8, "disagree": 0}, "on_each_pair's_order": {"agree": 26, "disagree": 1, "too_close_to_tell": 1}, "mean_difference": -0.0813, "mean_absolute_difference_as_percent_of_the_mean_size": 9.2, "mean_absolute_difference_in_changes_between_members_as_percent_of_their_mean_size": 25.6}, "dielectric-dependent r²SCAN hybrid against r²SCAN": {"on_each_member's_sign": {"agree": 8, "disagree": 0}, "on_each_pair's_order": {"agree": 26, "disagree": 0, "too_close_to_tell": 2}, "mean_difference": 0.0362, "mean_absolute_difference_as_percent_of_the_mean_size": 3.5, "mean_absolute_difference_in_changes_between_members_as_percent_of_their_mean_size": 9.2}}}]}